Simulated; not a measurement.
{"formula": "HgGa2Se4", "space_group": "I-4", "property": "lattice thermal conductivity", "of": {"temperature_K": 600}, "method": {"name": "the phonons' Boltzmann equation with three-phonon, four-phonon and isotope scattering, and wave-like tunnelling between branches, on forces from r²SCAN+rVV10", "program": "The DFT code, phono3py 4.13 and FourPhonon 1.3, with our own scripts for the force constants", "known_error": "In our test of r²SCAN near 300 K on 7 crystals with such strongly damped phonons, it was typically a factor of 1.4 from the measured value, and mostly too low."}, "notes": ["The crystal is taken as perfectly ordered, and any mixing of its elements on one kind of site, as in a solid solution, would usually lower the conductivity, and greatly if their masses differ widely.", "The conductivity is a mean over directions, for the perfect lattice as it is at 0 K, whether or not that survives to this temperature.", "The force constants were fitted to the forces in 206 randomly displaced supercells, with Born charges found by perturbation theory with r²SCAN.", "The strongest bonds set the cubic forces' share, which says little of a loosely held atom.", "The carriers' medians are weighted by the heat that each mode carries, and that of the free path needn't be the product of the other two. These medians follow whichever modes still carry the heat, so more scattering can raise them.", "Branches are counted from the lowest at each wavevector.", "The phonons' mesh has 1,694 wavevectors, and a listed mode's share of the heat is that of all its equivalent wavevectors together. The modes nearest Γ also stand for the longer waves that the mesh misses, so their shares, and those of the lowest frequencies, depend on the mesh. The four-phonon rates are sampled at random, so the lifetime and share of a mode that is scattered mostly that way can be far off.", "Tunnelling between branches is in the conductivity, and is left out of the shares of the heat and of the medians.", "An element's sites are numbered in the order in which the structure lists them.", "Wavevectors q are in the reciprocal axes of the conventional cell.", "The values leave out spin–orbit coupling.", "The remaining notes are on the crystal's structure and ground state.", "The gap in r²SCAN+rVV10 is typically 20 to 30% too narrow, by our tests.", "With spin–orbit coupling a gap in r²SCAN+rVV10 is usually too narrow, so it needn't be nearer the real one than the gap without."], "caution": "Some of these results are doubtful; see the notes after them.", "values": {"conductivity_W_per_m_K": 1.0, "conductivity_by_axis_W_per_m_K": {"a": 1.0, "b": 1.0, "c": 0.99}, "isotopically_pure_conductivity_W_per_m_K": 1.0, "conductivity_in_100_nm_grains_W_per_m_K": 0.68, "frequency_below_which_heat_is_carried_in_100_nm_grains_cm-1": {"50%": 30, "90%": 83}, "percent_of_heat_by_the_lowest_three_branches_in_100_nm_grains": 71, "lattice_thermal_diffusivity_mm2_per_s": 0.62, "isochoric_heat_capacity_MJ_per_m3_K": 1.6, "heat_carriers": {"median_free_path_nm": 35, "median_speed_km_per_s": 1.8, "median_lifetime_ps": 18, "percent_of_heat_capacity_that_carries_half_the_heat": 0.3}, "frequency_below_which_heat_is_carried_cm-1": {"50%": 23, "90%": 71}, "percent_of_heat_by_frequency_cm-1": {"0 to 10": 12, "10 to 20": 34, "20 to 30": 20, "30 to 40": 13, "40 to 50": 3, "50 to 60": 3, "60 to 70": 5, "70 to 80": 3, "80 to 90": 2, "90 to 100": 1, "over 100": 4}, "percent_of_heat_by_branch": {"1": 28, "2": 26, "3": 27, "4": 3, "5": 2, "6": 7, "7 to 21": 7}, "modes_that_carry_the_most_heat": [{"branch": 3, "at": "q = (1/11, 0, 0)", "equivalent_wavevectors": 4, "frequency_cm-1": 16, "speed_km_per_s": 3.0, "lifetime_ps": 62, "percent_of_heat": 6.8}, {"branch": 3, "at": "q = (0, 0, 1/7)", "equivalent_wavevectors": 2, "frequency_cm-1": 14, "speed_km_per_s": 3.0, "lifetime_ps": 130, "percent_of_heat": 5.6}, {"branch": 1, "at": "q = (1/11, 0, 0)", "equivalent_wavevectors": 4, "frequency_cm-1": 10, "speed_km_per_s": 1.9, "lifetime_ps": 110, "percent_of_heat": 4.8}, {"branch": 2, "at": "q = (1/11, 0, 0)", "equivalent_wavevectors": 4, "frequency_cm-1": 12, "speed_km_per_s": 2.1, "lifetime_ps": 82, "percent_of_heat": 4.3}, {"branch": 3, "at": "q = (1/11, 0, 1/7)", "equivalent_wavevectors": 8, "frequency_cm-1": 23, "speed_km_per_s": 3.1, "lifetime_ps": 18, "percent_of_heat": 3.5}, {"branch": 2, "at": "q = (1/11, 0, 1/7)", "equivalent_wavevectors": 8, "frequency_cm-1": 16, "speed_km_per_s": 2.1, "lifetime_ps": 39, "percent_of_heat": 3.5}, {"branch": 1, "at": "q = (1/11, 0, 1/7)", "equivalent_wavevectors": 8, "frequency_cm-1": 9, "speed_km_per_s": 1.4, "lifetime_ps": 84, "percent_of_heat": 3.4}, {"branch": 3, "at": "q = (1/11, 1/11, 0)", "equivalent_wavevectors": 4, "frequency_cm-1": 24, "speed_km_per_s": 3.0, "lifetime_ps": 30, "percent_of_heat": 2.7}], "heat_capacity_weighted_anharmonic_linewidth_percent_of_frequency": 4.1, "cubic_forces_at_classical_thermal_displacements_percent_of_harmonic": 28, "four_phonon_percent_of_heat_carrying_phonons_scattering": 25, "tunnelling_percent_of_conductivity": 10}, "structure": {"cell": {"a": 5.756, "c": 10.782}, "sites": [["Hg", "2a", 0, 0, 0], ["Ga", "2b", 0, 0, 0.5], ["Ga", "2c", 0, 0.5, 0.25], ["Se", "8g", 0.2227, 0.24, 0.64]], "relaxed_in": "r²SCAN+rVV10", "starting_structure": "a calculated one from the Materials Project"}, "ground_state": {"method": "r²SCAN+rVV10", "program": "dft", "energy_above_hull_meV_per_atom": 0, "magnetic_order": "none"}, "notes_on_the_results": {"notes": ["The conductivity would be 33% higher without four-phonon scattering, and unchanged in the relaxation-time approximation.", "Our own correction for the longest sound waves, which phono3py's mesh samples poorly, gives 15% of the conductivity.", "The grains' walls are taken to scatter every phonon. The conductivity in grains includes 0.10 W/(m K) of tunnelling, which was calculated again with the walls' scattering added to the modes' widths.", "Tunnelling isn't calculated again for the mean values without four-phonon scattering and with one isotope of each element, but is held at 0.10 W/(m K).", "By the fitted force constants, the lowest optical mode at Γ is 49 cm⁻¹, moving the atoms mostly perpendicular to c, with 49% of its kinetic energy on Hg, 38% on Se and 13% on Ga (12% on Ga2); and the lowest mode of the waves that double the cell, at q = (1/2, 0, 1/2), is 32 cm⁻¹, with 63% of its kinetic energy on Hg, 26% on Se and 11% on Ga. Under 40 cm⁻¹ the fit can be off by tens of cm⁻¹, and can hide a weak instability. A mode can be low because its atoms are heavy, so these shares needn't show which atom is held most loosely.", "At 600 K its phonons are strongly damped. Heat then also shifts their frequencies, which is left out, and can change the value by a third or more.", "A separate calculation of its harmonic spectrum, by frozen waves, found no imaginary mode at its own wavevectors."]}, "run_times": {"this_property": ["Drawing of randomly displaced supercells: 2 s on 4 vCPUs (AMD EPYC).", "r²SCAN+rVV10 single point, 140 runs: from 6 s (35 atoms, 6 k-points) to 20 s (35 atoms, 16 k-points) on 16 vCPUs (AMD EPYC), summing to 26 min.", "r²SCAN+rVV10 single point, 70 runs: from 15 s (21 atoms, 9 k-points) to 34 s (28 atoms, 9 k-points) on 4 vCPUs (AMD EPYC), summing to 25 min.", "r²SCAN DFPT permittivity and Born charges with their ground state (7 atoms, 128 k-points, further k-points of its own for the field's response): 26 s on 16 vCPUs (AMD EPYC).", "phono3py and FourPhonon, phonon Boltzmann transport with three-phonon scattering and randomly sampled four-phonon processes, after a fit of force constants to given forces (7 atoms, 1,694 three-phonon q-points): 4.0 min on 16 vCPUs (AMD EPYC).", "Together these used 9.9 vCPU-hours."]}}